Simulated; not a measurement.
{"formula": "Pu2Ti2O7", "space_group": "C2/m", "property": "electric field gradients and quadrupole couplings", "method": {"name": "r²SCAN+U (U = 1 eV on Pu and 1.4 eV on Ti)", "program": "dft", "known_error": "In our tests on 74 crystals, none a known magnet or with a U, 83 quadrupole couplings lay typically 10% from the measured ones, but small ones can be far off, and in four salts with nearly degenerate d orbitals Fe's Mössbauer splittings were mostly 1.6 to 3 times too large."}, "notes": ["The gradients are for atoms at rest. Vzz is the tensor's principal value of largest size. A coupling is the size of eQVzz/h, for the isotope's tabulated quadrupole moment Q (Stone, IAEA, INDC(NDS)-0833, 2021). A site's number counts its element's sites in the structure's order.", "Spin–orbit coupling is left out, which can move the gradients at and beside Pu. In our tests it moved some heavy elements' by next to nothing, and Bi's in Bi₂Se₃ by over half.", "The gradients are those of the magnetic state, whose order, uneven filling of the orbitals or slight distortion can give a site a gradient or an asymmetry that the structure's symmetry forbids. Where it makes a site's atoms differ, the largest is given. An NQR line leaves out the hyperfine field of that order, which would split it.", "The remaining notes are on the crystal's structure and ground state.", "With spin–orbit coupling a gap in r²SCAN+U is usually too narrow, so it needn't be nearer the real one than the gap without.", "r²SCAN+U can choose the wrong magnetic order, or give one to a crystal that really has none."], "caution": "Some of these results are doubtful; see the notes after them.", "structure": {"cell": {"a": 7.089, "b": 9.72, "c": 5.211, "beta": 102.03}, "sites": [["Pu", "4g", 0, 0.3088, 0], ["Ti", "4i", 0.2354, 0, 0.4058], ["O", "2c", 0, 0, 0.5], ["O", "4i", 0.4116, 0, 0.7201], ["O", "8j", 0.2381, 0.1567, 0.2129]], "relaxed_in": "r²SCAN+U (U = 1 eV on Pu and 1.4 eV on Ti)", "starting_structure": "a calculated one from the Open Quantum Materials Database"}, "values": {"sites": {"Pu": {"Vzz_1e21_V_per_m2": null}, "Ti": {"Vzz_1e21_V_per_m2": 3.21, "asymmetry": 0.1, "Vzz_axis": "towards a neighbouring O", "isotope": "49Ti", "quadrupole_coupling_size_MHz": 19.1, "highest_NQR_line_MHz": 4.1}, "O1": {"Vzz_1e21_V_per_m2": 2.05, "asymmetry": 0.12, "isotope": "17O", "quadrupole_coupling_size_MHz": 1.27, "highest_NQR_line_MHz": 0.38}, "O2": {"Vzz_1e21_V_per_m2": 1.28, "asymmetry": 0.9, "isotope": "17O", "quadrupole_coupling_size_MHz": 0.793, "highest_NQR_line_MHz": 0.213}, "O3": {"Vzz_1e21_V_per_m2": 0.95, "asymmetry": 0.89, "isotope": "17O", "quadrupole_coupling_size_MHz": 0.59, "highest_NQR_line_MHz": 0.159}}}, "ground_state": {"method": "r²SCAN+U", "program": "dft", "energy_above_hull_meV_per_atom": 99, "magnetic_order": "antiferromagnetic"}, "notes_on_the_results": {"notes": ["In 10²¹ V/m², Vzz comes out as +31.4 (asymmetry 0.67) at Pu. That isn't given as a value, since the f shell may be partly filled, and this calculation can't be relied on for which of its orbitals are filled.", "Where the asymmetry is near 1, Vzz's sign and axis say little.", "The remaining notes are on the crystal's structure and ground state.", "The crystal lies 99 meV per atom above another structure of this formula, one built by analogy in space group Fd-3m.", "The ground state's moments on plutonium are the spins alone, without the orbital moments that spin–orbit coupling brings. The real moments on plutonium, and their order, may be quite different, or they may vanish.", "The electrons with a U may settle in several states, and this is the lowest that a search found in this cell."]}, "run_times": {"this_property": ["r²SCAN+U single point with electric field gradients (11 atoms, 252 k-points, spin-polarised): 44 s on 16 vCPUs (Intel Xeon)."]}}